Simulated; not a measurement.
{"formula": "SrCaMg2F8", "space_group": "I-4", "property": "self-trapping of a carrier as a small polaron", "of": {"carrier": "electron"}, "method": {"name": "r²SCAN supercell at one k-point, searched from several distortions in PBEsol, with the carrier's self-interaction avoided by taking its energy from an orbital of the distorted, neutral cell and its forces from a run with a twentieth of it", "program": "VASP 6.6.1, with our DFT code for the permittivities", "known_error": "In 34 cases in oxides and halides, of which only three were free holes, it agreed with measurement on whether a carrier traps itself."}, "notes": ["A starting distortion around a single atom was calculated for Ca and Mg, and for no other element.", "Only a few of the crystal's bonds and sites were distorted, so a trap elsewhere isn't ruled out.", "The remaining notes are on the crystal's structure and ground state.", "The gap of a halide in r²SCAN is typically 25 to 35% too narrow, by our tests."], "values": {"trapping_energy_eV": 0.0}, "structure": {"cell": {"a": 5.33, "c": 11.206}, "sites": [["Sr", "2a", 0, 0, 0], ["Ca", "2c", 0, 0.5, 0.25], ["Mg", "2b", 0, 0, 0.5], ["Mg", "2d", 0, 0.5, 0.75], ["F", "8g", 0.165, 0.252, 0.4089], ["F", "8g", 0.1827, 0.749, 0.8346]], "relaxed_in": "r²SCAN", "starting_structure": "a calculated one from the Alexandria database"}, "ground_state": {"method": "r²SCAN", "program": "our DFT code", "energy_above_hull_meV_per_atom": 67, "magnetic_order": "none"}, "notes_on_the_results": {"notes": ["The supercell has 60 atoms, and its images lie 10.1 Å apart. In that cell, at one mean-value k-point, away from Γ, VASP relaxed three starting distortions with PBEsol, in which none bound the electron, and then the likeliest of them with r²SCAN. In r²SCAN, at that k-point, the undistorted cell's lowest empty orbital is 56% on F, 25% on Mg, 10% on Sr and 9% on Ca, counting only what lies within spheres about the atoms, which would miss much of it if it is s-like.", "No self-trapped electron was found. From the likeliest starting structure it spread too far to count as localised in both functionals, even when the forces that it exerts on the atoms were artificially increased. So the trapping energy is given as 0. A large polaron, wider than the cell, isn't ruled out."]}, "run_times": {"this_property": ["Our DFT code, r²SCAN single point (12 atoms, 75 k-points): 9 s on 4 vCPUs (Intel Xeon).", "Our DFT code, r²SCAN DFPT Γ-point phonons, permittivity and Born charges with their ground state (12 atoms, 75 k-points, further k-points of its own for the field's response): 37 s on 16 vCPUs (Intel Xeon)."]}}